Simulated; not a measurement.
{"formula": "Ti2FeNiSb2", "space_group": "R3m", "property": "surface energy and band edges", "of": {"face": "(0 0 0 1)", "terminations": ["Sb, with Ni at 0.89 Å beneath it as cut", "Ti, with Fe at 0.83 Å beneath it as cut"]}, "method": {"name": "r²SCAN on a slab, with HSE06 for the band edges that are marked so", "program": "dft", "known_error": "In our tests on ten faces, ionisation energies were on average 0.4 eV off in HSE06 and 0.8 in r²SCAN, and up to 1.1 and 1.7 too low (MgO), and seven faces' affinities 0.3 and 0.4 eV off on average, and up to 0.9 and 1.2; the surface energy is untested."}, "notes": ["The slab has no spin, so any moment that Fe or Ni would take up at the face is left out.", "The band edges given are the crystal's own.", "The surface stress is rough: in our test on one face of a metal, it went from 0.8 to 1.9 N/m with the mesh and the thickness.", "The cut breaks 19.9 Ti–Sb (2.96 Å), 6.6 Fe–Sb (2.56 Å) and 6.6 Ti–Ni (2.62 Å) bonds per nm², for the two new faces together.", "The slab's two sides differ, so its energy and stress are their means, and any pair of numbers is in the order of the terminations.", "The slab is bare and stoichiometric. A learned potential (PET-OMat) chose its cut and starting positions, from which r²SCAN relaxed it, with its middle held. A reconstruction may have been missed.", "The values leave out spin–orbit coupling."], "caution": "Some of these results are doubtful; see the notes after them.", "values": {"mean_surface_energy_J_per_m2": 1.93, "ionisation_energy_eV": [5.15, 3.64], "electron_affinity_eV": [4.05, 2.55], "ionisation_energy_hse06_eV": [5.42, 3.94], "electron_affinity_hse06_eV": [3.91, 2.42], "work_function_eV": [5.0, 3.5], "mean_tensile_surface_stress_averaged_over_directions_N_per_m": 0.8, "outer_atoms_move_out_from_slab_middle_A": [{"Sb": -0.11}, {"Ti": -0.07}]}, "structure": {"cell": {"a": 4.176, "c": 20.228}, "sites": [["Ti", "3a", 0, 0, 0], ["Ti", "3a", 0, 0, 0.4927], ["Fe", "3a", 0, 0, 0.1182], ["Ni", "3a", 0, 0, 0.6221], ["Sb", "3a", 0, 0, 0.2447], ["Sb", "3a", 0, 0, 0.7483]], "relaxed_in": "r²SCAN", "starting_structure": "a calculated one from the Materials Project", "slab": {"atoms": 18, "thickness_A": 20.2, "surface_cell": {"a": 4.18, "b": 4.18, "gamma": 120.0}}}, "ground_state": {"method": "r²SCAN", "program": "dft", "energy_above_hull_meV_per_atom": 0, "magnetic_order": "none"}, "notes_on_the_results": {"notes": ["The slab has no gap, because its faces have states of their own or charge passes between them. Moments or a larger reconstruction could open a gap and lower the energy.", "HSE06 was run on a mesh that is coarse for a slab with no gap, so its band edges are less sure.", "The remaining notes are on the crystal's structure and ground state.", "Without spin–orbit coupling, a narrow gap in r²SCAN of a compound of Sb, Te, Hg or Tl can be too wide as well as too narrow."]}, "run_times": {"this_property": ["The learned potential PET-OMat, first guess at the structure, which DFT may not use (6 atoms): 7 s on 4 vCPUs (Intel Xeon).", "The learned potential PET-OMat, screening and relaxations of candidate slabs, 3 runs (at most 128 atoms): from 41 s (1 face) to 2.3 min (13 faces) on 16 vCPUs, summing to 3.7 min.", "r²SCAN single point, 12 runs: from 10 s (6 atoms, 100 k-points) to 3.2 min (6 atoms, 2,080 k-points) on 4 vCPUs (Intel Xeon), summing to 12 min.", "r²SCAN single point, 14 runs (cell with vacuum): from 18 s (42 atoms, 15 k-points) to 3.8 min (42 atoms, 104 k-points) on 16 vCPUs, summing to 20 min.", "r²SCAN relaxation in a fixed cell (12 atoms, 16 k-points, cell with vacuum, 5 steps): 24 s on 4 vCPUs (Intel Xeon).", "r²SCAN relaxation in a fixed cell, 11 runs (cell with vacuum): from 10 s (12 atoms, 81 k-points, 3 steps) to 1.8 min (24 atoms, 81 k-points, 5 steps) on 16 vCPUs, summing to 8.7 min.", "HSE06 single point with band energies (6 atoms, 196 k-points, bands at 4 k-points): 31 s on 16 vCPUs (AMD EPYC).", "r²SCAN single point with band energies, 2 runs (6 atoms, bands at 1 k-point): 6 s (64 k-points) and 10 s (196 k-points) on 4 vCPUs (Intel Xeon).", "r²SCAN single point with band energies (36 atoms, 104 k-points, bands at 32 k-points, cell with vacuum): 1.7 min on 16 vCPUs (AMD EPYC).", "HSE06 single point, 4 runs (cell with vacuum): from 22 s (12 atoms, 25 k-points) to 2.1 min (24 atoms, 15 k-points) on 16 vCPUs, summing to 5.8 min.", "Together these used 12 vCPU-hours.", "These runs were for 4 cuts of its faces together."]}}